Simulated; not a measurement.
{"stack_from_the_bottom_up": "NiSi(010) | WSi2(110)", "subject": "The electrical resistance and the adhesion of a clean, sharp join of two conductors, as at the floor of a via in a chip's wiring.", "series": ["Sharp joins with NiSi(010) (what changes is the other conductor, and with it the match of the lattices)", "Sharp joins with WSi2(110) (what changes is the other conductor, and with it the match of the lattices)"], "method": {"structure": "Plane-wave PAW r²SCAN in our DFT code, at 0 K, with a smooth cutoff centred on 480 eV and no spin–orbit coupling. The slab has 260 atoms and 142 Å², with vacuum beyond it and a dipole correction. Its crystals share one plane lattice, at which each bulk was relaxed along the normal. Each lead's outer planes keep that bulk's spacing, and the upper ones move as one block. The rest was relaxed with 6 k-points in the plane and 0.2 eV of Gaussian smearing, without spin.", "search": "The learned potentials PET-MAD-XS and PET-MAD proposed forms, in 405 relaxations and short anneals. Those varied each crystal's translation and twin, and the number of each lead's atoms at its face (by whole formula units), which come from or go to its bulk. 2 of 2 independent searches ended within 0.01 J/m² of PET-MAD's lowest. r²SCAN relaxed 7 forms, and the lowest that kept both leads' crystals whole is given. The faces, their terminations and orientation, and the repeat were chosen, and not searched. The interfaces were kept sharp, so mixing and reaction weren't tried.", "resistance": "Landauer transmission at zero bias between two semi-infinite perfect crystals, from plane-wave PAW DFT in our DFT code, in r²SCAN, PBEsol, LAK (the meta-GGA of Lebeda, Aschebrock and Kümmel) and PBEsol+SOC (with spin–orbit coupling), all on one structure. The junction's potential comes from a slab of 500 atoms, with about 15 Å or more of each crystal, k-points that span 38 Å or more, a Gaussian smearing of 0.1 eV and no search for lower electronic states. Each crystal's potential comes from a bulk run of its own. The plane waves fade out smoothly around 480 eV in r²SCAN, 360 eV in PBEsol, 570 eV in LAK and 360 eV in PBEsol+SOC. The conductance per area, G, is averaged over the electrons' energies at 300 K, with the atoms at rest, and is summed over 34 inequivalent k-points in r²SCAN, on a fixed mesh of 8×8. With G₁ and G₂ the perfect crystals' ballistic conductances, the specific resistance is 1/G − (1/G₁ + 1/G₂)/2, a formula that takes the arriving electrons' directions to be randomised. 1 fΩ m² is 10⁻¹⁵ Ω m².", "adhesion": "The work of adhesion parts two materials. A bare lead is left with a perfect, pure face, for which any atoms come from or go to its bulk. Each half keeps the stack's plane lattice, and was shaken and relaxed by r²SCAN, with no search for reconstructions. The energies are single points with 14 k-points and 0.15 eV of smearing, extrapolated to none, each with a search for lower electronic states, which tries other magnetic orders in r²SCAN only. PBEsol and RPBE use r²SCAN's structures, scaled evenly to their own mean volume of the two leads."}, "checks_and_errors": {"resistance": "This method missed its lab check. On sharp joins of 27 pairs of elemental metals, the main method differed from the resistances measured in cold, mostly sputtered multilayers by a factor of 1.8 on average, with 16 too high, and several off by over threefold. A magnet counted by a quarter of the sum of its two spins' resistances. Without the 4 pairs that mix most in those samples the mean factor was 1.6. Where two pairs' measurements differ by over 75%, it ordered them rightly 83% of the time. Through a layer of h-BN it was many orders of magnitude under the one measurement, whose transferred sheet may not have been in clean contact. We found no usable measurement for a conducting liner, a residue or a compound's join. As a second code, SIESTA with TBtrans repeated 88 of our smaller junctions in PBEsol, on the same structures and by the same formula. Of those, 53 had a liner or residue, and 81 were drawn at random. It gave no result on 2 more. It hadn't finished 2 more. Our DFT code's whole resistance differed from SIESTA's by a median 1.9%, and by at most 17%.", "adhesion": "Works of adhesion missed our lab check, on 12 similar pairs, nearly all with Cu. Clean cells at 0 K differed from the measurements, most of which were made hot, by 99% of their size on average (10 too high).", "our_tests_of_these_stacks": "In 12 stacks, longer leads with refined k-points moved the resistance by under 4%, but by 9% through graphene. In eight, denser k-points moved the work by under 1%. Relaxing 4 Å more of each lead moved the work by up to 3%, and the resistance by up to 4% in six joins and by 5, 9 and 21% through three crystalline films. In 12 joins drawn at random, a search of twice the effort from another seed found a form over 0.01 J/m² lower once, by 0.02 J/m². Another orientation can change both values far more. ", "limits": "A real join is often rough, mixed or contaminated. A small repeat has no widely spaced misfit dislocations, and fixes the crystals' orientation and strain."}, "layers_in_r²SCAN": {"lower NiSi": {"crystal": "MnP type", "axes_of_its_indices_A": [5.1, 3.3, 5.6], "surface_cells": 5, "principal_strains_in_the_plane_percent": [2.0, -2.2], "strain_along_the_normal_percent": 0.3}, "upper WSi2": {"crystal": "C11b", "surface_cells": 8, "principal_strains_in_the_plane_percent": [2.2, -2.0], "strain_along_the_normal_percent": 0.1, "least_angle_between_its_closest_rows_and_those_of_the_crystal_below_deg": 2}, "atoms_added_to_the_lower_and_the_upper_lead's_perfect_face": [0, 0]}, "resistance": {"by_method": {"r²SCAN": {"specific_resistance_fOhm_m2": 10.4, "conductance_per_fOhm_m2": 0.06517, "perfect_crystal's_ballistic_conductance_per_fOhm_m2": {"lower NiSi": 0.559, "upper WSi2": 0.125}, "percent_of_channels_reflected": {"lower NiSi": 88.3, "upper WSi2": 47.7}, "percent_that_must_reflect_for_want_of_a_channel_at_the_same_wavevector_of_this_cell": {"lower NiSi": 78.0, "upper WSi2": 1.0}, "change_in_the_resistance_on_every_other_k_point_percent": -3.4}, "PBEsol": {"specific_resistance_fOhm_m2": 10.0, "conductance_per_fOhm_m2": 0.06788, "perfect_crystal's_ballistic_conductance_per_fOhm_m2": {"lower NiSi": 0.57, "upper WSi2": 0.13}, "percent_of_channels_reflected": {"lower NiSi": 88.1, "upper WSi2": 47.9}, "percent_that_must_reflect_for_want_of_a_channel_at_the_same_wavevector_of_this_cell": {"lower NiSi": 77.0, "upper WSi2": 0.0}, "change_in_the_resistance_on_every_other_k_point_percent": -1.5}, "LAK": {"specific_resistance_fOhm_m2": 10.7, "conductance_per_fOhm_m2": 0.06362, "perfect_crystal's_ballistic_conductance_per_fOhm_m2": {"lower NiSi": 0.554, "upper WSi2": 0.122}, "percent_of_channels_reflected": {"lower NiSi": 88.5, "upper WSi2": 47.8}, "percent_that_must_reflect_for_want_of_a_channel_at_the_same_wavevector_of_this_cell": {"lower NiSi": 78.0, "upper WSi2": 0.0}, "change_in_the_resistance_on_every_other_k_point_percent": -3.3}, "PBEsol+SOC": {"specific_resistance_fOhm_m2": 10.5, "conductance_per_fOhm_m2": 0.06465, "perfect_crystal's_ballistic_conductance_per_fOhm_m2": {"lower NiSi": 0.566, "upper WSi2": 0.123}, "percent_of_channels_reflected": {"lower NiSi": 88.6, "upper WSi2": 47.4}, "percent_that_must_reflect_for_want_of_a_channel_at_the_same_wavevector_of_this_cell": {"lower NiSi": 78.0, "upper WSi2": 0.0}, "change_in_the_resistance_on_every_other_k_point_percent": -1.8}}, "range_across_methods_as_percent_of_their_mean": 6.7, "what_it_adds_to_a_via_of_10_by_10_nm_in_r²SCAN_ohm": 104, "specific_resistance_if_the_join_scattered_every_electron_at_random_from_r²SCAN's_leads_fOhm_m2": 4.9}, "adhesion": {"lower NiSi | upper WSi2": {"work_of_adhesion_J_m2": {"r²SCAN": 3.26, "PBEsol": 3.5, "RPBE": 2.72}, "work_functions_of_the_parted_faces_in_r²SCAN_eV": {"lower half": 4.85, "upper half": 4.24}}}, "other_low_forms": [{"r²SCAN_energy_over_the_given_form_J_m2": 0.028, "atoms_added_to_the_lower_and_the_upper_lead's_perfect_face": [2, 0], "r²SCAN_specific_resistance_fOhm_m2": 8.37, "doubts": ["Some of these results are doubtful; see the notes after them."], "notes_on_the_results": {"doubts": ["In r²SCAN: a crystal has few channels. "]}}], "with_copper_for_comparison": {"Cu(111) | NiSi(010)": {"specific_resistance_fOhm_m2": {"r²SCAN": 0.787, "PBEsol": 0.759, "LAK": 0.808}, "work_of_adhesion_J_m2": {"r²SCAN": 2.72, "PBEsol": 2.91, "RPBE": 2.0}}, "Cu(111) | WSi2(110)": {"specific_resistance_fOhm_m2": {"r²SCAN": 11.6, "PBEsol": 10.9, "LAK": 11.8, "PBEsol+SOC": 11.1}, "work_of_adhesion_J_m2": {"r²SCAN": 3.0, "PBEsol": 3.28, "RPBE": 2.36}}}, "bonds_and_charges_in_r²SCAN": {"lower NiSi | upper WSi2": {"spacing_of_the_two_first_layers_A": 2.12, "their_ranges_of_heights_A": [0.66, 0.32], "pairs_of_the_two_materials": {"Si-Si": {"shortest_A": 2.38, "within_2.66_A": {"per_nm2": 2.8, "mean_A": 2.5}}, "Si-W": {"shortest_A": 2.4, "within_3.07_A": {"per_nm2": 6.3, "mean_A": 2.51}}, "Ni-Si": {"shortest_A": 2.22, "within_2.89_A": {"per_nm2": 12.7, "mean_A": 2.38}}, "Ni-W": {"shortest_A": 2.61, "within_3.3_A": {"per_nm2": 11.3, "mean_A": 2.89}}}, "atoms_at_the_interface": {"lower NiSi": {"Si": {"atoms": 10, "mean_bader_charge_e": 0.36}, "Ni": {"atoms": 10, "mean_bader_charge_e": -0.49}}, "upper WSi2": {"W": {"atoms": 8, "mean_bader_charge_e": 0.12}, "Si": {"atoms": 16, "mean_bader_charge_e": 0.04}}}}, "the leads' deeper relaxed planes": {"lower NiSi": {"Si": {"atoms": 30, "mean_bader_charge_e": 0.51}, "Ni": {"atoms": 30, "mean_bader_charge_e": -0.53}}, "upper WSi2": {"W": {"atoms": 16, "mean_bader_charge_e": 0.1}, "Si": {"atoms": 32, "mean_bader_charge_e": -0.05}}}, "net_bader_charge_e_per_nm2": {"lower NiSi": -1.3, "upper WSi2": 1.3}}, "notes": ["In r²SCAN, PBEsol, LAK and PBEsol+SOC: a crystal has few channels. "], "structure": {"about": "The relaxed slab. Its first 60 atoms and its next 48 are perfect crystal, which the lower and the upper lead continue.", "cell_A": [[11.7824, 0.0, 0.0], [1.2553, 12.0588, 0.0], [0.0, 0.0, 35.0]], "atoms_A": [["Si", 8.808, 3.052, 9.853], ["Si", 11.667, 7.876, 9.853], ["Si", 1.488, 0.641, 9.853], ["Si", 4.346, 5.464, 9.853], ["Si", 7.205, 10.288, 9.853], ["Si", 10.072, 0.249, 9.853], ["Si", 1.149, 5.072, 9.853], ["Si", 4.007, 9.896, 9.853], ["Si", 5.611, 2.66, 9.853], ["Si", 8.469, 7.484, 9.853], ["Ni", 6.308, 0.54, 9.853], ["Ni", 9.167, 5.364, 9.853], ["Ni", 12.025, 10.187, 9.853], ["Ni", 1.846, 2.952, 9.853], ["Ni", 4.705, 7.776, 9.853], ["Ni", 9.442, 10.815, 9.853], ["Ni", 11.045, 3.579, 9.853], ["Ni", 2.121, 8.403, 9.853], ["Ni", 3.725, 1.168, 9.853], ["Ni", 6.583, 5.991, 9.853], ["Si", 8.019, 0.304, 8.177], ["Si", 10.878, 5.127, 8.177], ["Si", 1.954, 9.951, 8.177], ["Si", 3.557, 2.716, 8.177], ["Si", 6.416, 7.539, 8.177], ["Si", 10.539, 9.559, 8.177], ["Si", 0.36, 2.324, 8.177], ["Si", 3.218, 7.147, 8.177], ["Si", 6.077, 11.971, 8.177], ["Si", 7.68, 4.735, 8.177], ["Ni", 9.905, 1.796, 8.177], ["Ni", 0.981, 6.62, 8.177], ["Ni", 3.84, 11.444, 8.177], ["Ni", 5.443, 4.208, 8.177], ["Ni", 8.302, 9.032, 8.177], ["Ni", 0.001, 0.012, 8.177], ["Ni", 2.859, 4.835, 8.177], ["Ni", 5.718, 9.659, 8.177], ["Ni", 7.321, 2.424, 8.177], ["Ni", 10.18, 7.247, 8.177], ["Si", 8.808, 3.052, 6.5], ["Si", 11.667, 7.876, 6.5], ["Si", 1.488, 0.641, 6.5], ["Si", 4.346, 5.464, 6.5], ["Si", 7.205, 10.288, 6.5], ["Si", 10.072, 0.249, 6.5], ["Si", 1.149, 5.072, 6.5], ["Si", 4.007, 9.896, 6.5], ["Si", 5.611, 2.66, 6.5], ["Si", 8.469, 7.484, 6.5], ["Ni", 6.308, 0.54, 6.5], ["Ni", 9.167, 5.364, 6.5], ["Ni", 12.025, 10.187, 6.5], ["Ni", 1.846, 2.952, 6.5], ["Ni", 4.705, 7.776, 6.5], ["Ni", 9.442, 10.815, 6.5], ["Ni", 11.045, 3.579, 6.5], ["Ni", 2.121, 8.403, 6.5], ["Ni", 3.725, 1.168, 6.5], ["Ni", 6.583, 5.991, 6.5], ["W", 3.757, 9.994, 25.529], ["W", 4.759, 5.472, 25.529], ["W", 5.761, 0.95, 25.529], ["W", 8.019, 8.487, 25.529], ["W", 9.021, 3.965, 25.529], ["W", 11.278, 11.502, 25.529], ["W", 12.28, 6.98, 25.529], ["W", 1.5, 2.457, 25.529], ["Si", 3.016, 7.482, 25.529], ["Si", 4.019, 2.96, 25.529], ["Si", 6.276, 10.497, 25.529], ["Si", 7.278, 5.975, 25.529], ["Si", 8.28, 1.453, 25.529], ["Si", 10.537, 8.99, 25.529], ["Si", 11.539, 4.468, 25.529], ["Si", 2.014, 12.004, 25.529], ["Si", 1.239, 9.491, 25.529], ["Si", 2.241, 4.969, 25.529], ["Si", 3.243, 0.447, 25.529], ["Si", 5.5, 7.984, 25.529], ["Si", 6.502, 3.462, 25.529], ["Si", 8.76, 10.999, 25.529], ["Si", 9.762, 6.477, 25.529], ["Si", 10.764, 1.955, 25.529], ["W", 4.258, 7.733, 27.802], ["W", 5.26, 3.211, 27.802], ["W", 7.518, 10.748, 27.802], ["W", 8.52, 6.226, 27.802], ["W", 9.522, 1.704, 27.802], ["W", 11.779, 9.241, 27.802], ["W", 0.999, 4.719, 27.802], ["W", 2.001, 0.196, 27.802], ["Si", 3.518, 5.221, 27.802], ["Si", 4.52, 0.699, 27.802], ["Si", 6.777, 8.236, 27.802], ["Si", 7.779, 3.714, 27.802], ["Si", 10.036, 11.251, 27.802], ["Si", 11.038, 6.729, 27.802], ["Si", 0.258, 2.207, 27.802], ["Si", 2.515, 9.743, 27.802], ["Si", 1.74, 7.23, 27.802], ["Si", 2.742, 2.708, 27.802], ["Si", 4.999, 10.245, 27.802], ["Si", 6.001, 5.723, 27.802], ["Si", 7.003, 1.201, 27.802], ["Si", 9.261, 8.738, 27.802], ["Si", 10.263, 4.216, 27.802], ["Si", 12.52, 11.753, 27.802], ["Si", 8.808, 2.98, 16.611], ["Si", 11.767, 7.962, 16.454], ["Si", 1.677, 0.437, 16.393], ["Si", 4.59, 5.436, 16.623], ["Si", 7.149, 10.33, 16.394], ["Si", 9.897, 0.188, 16.589], ["Si", 1.202, 5.001, 16.43], ["Si", 4.59, 8.462, 16.367], ["Si", 5.584, 2.69, 16.408], ["Si", 8.491, 7.389, 16.473], ["Ni", 6.121, 0.532, 16.606], ["Ni", 9.252, 5.265, 16.384], ["Ni", 12.127, 10.242, 16.366], ["Ni", 1.628, 2.762, 16.726], ["Ni", 6.289, 6.925, 17.028], ["Ni", 9.5, 10.367, 16.763], ["Ni", 11.065, 3.444, 16.764], ["Ni", 2.196, 8.47, 16.811], ["Ni", 3.715, 1.544, 16.93], ["Ni", 6.898, 4.526, 16.949], ["Si", 7.895, 0.172, 15.088], ["Si", 10.924, 5.006, 14.929], ["Si", 2.081, 9.902, 14.937], ["Si", 3.406, 2.727, 14.988], ["Si", 6.469, 7.603, 14.857], ["Si", 10.553, 9.544, 14.865], ["Si", 0.333, 2.296, 14.908], ["Si", 3.144, 7.246, 14.891], ["Si", 4.646, 0.006, 14.971], ["Si", 7.697, 4.745, 14.79], ["Ni", 9.886, 1.759, 14.893], ["Ni", 0.979, 6.581, 14.877], ["Ni", 3.77, 11.438, 14.613], ["Ni", 5.464, 4.216, 14.773], ["Ni", 8.333, 9.038, 14.864], ["Ni", -0.005, 0.005, 14.863], ["Ni", 2.972, 4.946, 14.956], ["Ni", 5.692, 9.714, 14.791], ["Ni", 7.328, 2.381, 14.94], ["Ni", 10.216, 7.2, 14.884], ["Si", 8.807, 3.017, 13.229], ["Si", 11.666, 7.86, 13.198], ["Si", 1.435, 0.687, 13.17], ["Si", 4.351, 5.498, 13.2], ["Si", 7.204, 10.318, 13.19], ["Si", 10.053, 0.235, 13.219], ["Si", 1.177, 5.06, 13.21], ["Si", 3.961, 9.826, 13.131], ["Si", 5.599, 2.625, 13.195], ["Si", 8.498, 7.483, 13.197], ["Ni", 6.304, 0.528, 13.21], ["Ni", 9.208, 5.347, 13.191], ["Ni", 12.032, 10.177, 13.237], ["Ni", 1.848, 2.95, 13.188], ["Ni", 4.736, 7.775, 13.183], ["Ni", 9.444, 10.83, 13.241], ["Ni", 11.066, 3.556, 13.183], ["Ni", 2.102, 8.372, 13.158], ["Ni", 3.718, 1.213, 13.206], ["Ni", 6.605, 6.013, 13.202], ["Si", 8.01, 0.3, 11.544], ["Si", 10.891, 5.126, 11.521], ["Si", 1.925, 9.955, 11.518], ["Si", 3.569, 2.728, 11.523], ["Si", 6.43, 7.548, 11.518], ["Si", 10.546, 9.574, 11.546], ["Si", 0.352, 2.317, 11.51], ["Si", 3.228, 7.141, 11.519], ["Si", 6.069, 11.983, 11.542], ["Si", 7.694, 4.724, 11.535], ["Ni", 9.888, 1.788, 11.54], ["Ni", 0.978, 6.611, 11.52], ["Ni", 3.823, 11.45, 11.547], ["Ni", 5.45, 4.213, 11.541], ["Ni", 8.309, 9.041, 11.526], ["Ni", 11.756, 0.015, 11.509], ["Ni", 2.861, 4.84, 11.519], ["Ni", 5.723, 9.663, 11.509], ["Ni", 7.319, 2.422, 11.52], ["Ni", 10.184, 7.25, 11.523], ["W", 0.963, 4.721, 18.804], ["W", 2.033, 0.175, 18.792], ["W", 4.238, 7.767, 18.752], ["W", 5.262, 3.217, 18.827], ["W", 7.522, 10.753, 18.783], ["W", 8.462, 6.302, 18.756], ["W", 9.567, 1.688, 18.717], ["W", 11.778, 9.169, 18.717], ["Si", 0.286, 2.156, 18.638], ["Si", 2.546, 9.822, 18.64], ["Si", 3.46, 5.207, 18.709], ["Si", 4.564, 0.56, 18.735], ["Si", 6.724, 8.361, 18.75], ["Si", 7.761, 3.593, 18.812], ["Si", 9.997, 11.345, 18.754], ["Si", 11.036, 6.719, 18.73], ["Si", 10.201, 4.4, 18.625], ["Si", 12.598, 11.676, 18.545], ["Si", 1.765, 7.139, 18.678], ["Si", 2.77, 2.763, 18.744], ["Si", 4.979, 10.265, 18.712], ["Si", 6.02, 5.67, 18.862], ["Si", 7.024, 1.197, 18.646], ["Si", 9.264, 8.759, 18.667], ["W", 1.497, 2.451, 20.988], ["W", 3.747, 9.991, 21.006], ["W", 4.746, 5.48, 20.998], ["W", 5.77, 0.948, 20.99], ["W", 8.018, 8.49, 20.99], ["W", 9.019, 3.975, 20.978], ["W", 11.282, 11.498, 20.96], ["W", 12.277, 6.978, 20.994], ["Si", 2.004, 12.003, 20.971], ["Si", 2.994, 7.493, 20.974], ["Si", 3.998, 2.953, 21.008], ["Si", 6.263, 10.487, 20.997], ["Si", 7.274, 5.988, 21.01], ["Si", 8.291, 1.45, 20.968], ["Si", 10.539, 8.99, 20.965], ["Si", 11.513, 4.457, 20.985], ["Si", 10.776, 1.958, 20.94], ["Si", 1.243, 9.487, 20.937], ["Si", 2.236, 4.964, 21.008], ["Si", 3.263, 0.449, 20.998], ["Si", 5.49, 7.996, 20.979], ["Si", 6.506, 3.455, 21.019], ["Si", 8.777, 10.996, 21.0], ["Si", 9.757, 6.492, 20.984], ["W", 1.996, 0.195, 23.262], ["W", 4.258, 7.729, 23.266], ["W", 5.259, 3.215, 23.269], ["W", 7.518, 10.75, 23.264], ["W", 8.524, 6.224, 23.266], ["W", 9.523, 1.704, 23.251], ["W", 11.777, 9.245, 23.259], ["W", 0.995, 4.718, 23.263], ["Si", 2.507, 9.743, 23.255], ["Si", 3.511, 5.225, 23.275], ["Si", 4.52, 0.697, 23.261], ["Si", 6.776, 8.238, 23.258], ["Si", 7.782, 3.715, 23.261], ["Si", 10.043, 11.249, 23.249], ["Si", 11.038, 6.729, 23.255], ["Si", 0.252, 2.203, 23.252], ["Si", 12.52, 11.75, 23.252], ["Si", 1.739, 7.235, 23.259], ["Si", 2.739, 2.704, 23.259], ["Si", 4.995, 10.245, 23.261], ["Si", 6.001, 5.727, 23.269], ["Si", 7.01, 1.199, 23.261], ["Si", 9.264, 8.74, 23.261], ["Si", 10.264, 4.215, 23.265]]}, "run_times": ["r²SCAN relaxation of a bulk crystal, in our DFT code, 2 runs (3 to 8 atoms): 23 to 30 s each on 16 vCPUs (AMD EPYC, Intel Xeon).", "r²SCAN relaxation of the bulk crystals on their common plane lattice, in our DFT code (8 atoms): 115 s on 16 vCPUs (Intel Xeon 6975P-C).", "search for the stack's forms with the learned potentials PET-MAD-XS and PET-MAD, 2 runs (260 atoms): 1,448 to 2,442 s each on 16 vCPUs (Intel Xeon).", "r²SCAN relaxation of the stack, in our DFT code, 7 runs (258 to 264 atoms): 26 to 70 s each on one H100.", "r²SCAN single point of a strained bulk crystal, in our DFT code (8 atoms): 109 s on 16 vCPUs (Intel Xeon).", "r²SCAN single point, in our DFT code, 2 runs (260 to 262 atoms): 109 to 114 s each on one H100.", "r²SCAN relaxation of one of the parted halves, in our DFT code, 2 runs (120 to 140 atoms): 12 to 19 s each on one H100.", "r²SCAN single point, in our DFT code, 2 runs (120 to 140 atoms): 722 to 1,099 s each on 32 vCPUs (AMD EPYC, Intel Xeon).", "PBEsol relaxation of a bulk crystal, in our DFT code, 2 runs (3 to 8 atoms): 26 to 32 s each on 16 vCPUs (AMD EPYC).", "PBEsol single point, in our DFT code, 2 runs (120 to 140 atoms): 405 to 541 s each on 32 vCPUs (AMD EPYC, Intel Xeon).", "RPBE relaxation of a bulk crystal, in our DFT code, 2 runs (3 to 8 atoms): 19 to 24 s each on 16 vCPUs (AMD EPYC).", "RPBE single point, in our DFT code, 2 runs (120 to 140 atoms): 321 to 948 s each on 32 vCPUs (AMD EPYC).", "PBEsol single point, in our DFT code (260 atoms): 67 s on one H100.", "RPBE single point, in our DFT code (260 atoms): 69 s on one H100.", "r²SCAN transmission in our DFT code, 2 runs (500 to 502 atoms): 307 to 372 s each on one H100.", "PBEsol transmission in our DFT code (500 atoms): 213 s on one H100.", "LAK transmission in our DFT code (500 atoms): 514 s on one H100.", "PBEsol+SOC transmission in our DFT code (500 atoms): 1,366 s on one H100."]}